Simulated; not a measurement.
{"formula": "Ni3PdGa3Al", "space_group": "R3", "property": "electric field gradients and quadrupole couplings", "method": {"name": "r²SCAN", "program": "our DFT code", "known_error": "In our tests on 74 crystals, 83 quadrupole couplings of various elements lay typically 10% from the measured ones, and within 25% four times in five, though small ones can be far off."}, "notes": ["The gradients are for atoms at rest. Vzz is the tensor's principal value of largest size. A coupling is the size of eQVzz/h, for the isotope's tabulated quadrupole moment Q (Stone, IAEA, INDC(NDS)-0833, 2021).", "The gradient at Pd is what is left of large parts that cancel. In our repeats of gradients over 0.3 × 10²¹ V/m² that passed our other checks, our DFT code's and VASP's sizes differed by over a quarter at 3 of 36 sites of Pd and 12 of 55 of Pt.", "The gradient at Ni is less sure than the known error says. In our repeats of gradients over 0.3 × 10²¹ V/m² that passed our other checks, our DFT code's and VASP's sizes differed by over a quarter at 17 of 48 sites of Ni and 12 of 44 of Ir, against 4% of all others."], "caution": "Some of these results are doubtful; see the notes after them.", "values": {"sites": {"Ni": {"Vzz_1e21_V_per_m2": 0.47, "asymmetry": 0.95, "isotope": "61Ni", "quadrupole_coupling_size_MHz": 1.86, "highest_NQR_line_MHz": 1.06}, "Pd": {"Vzz_1e21_V_per_m2": 1.89, "asymmetry": 0.0, "isotope": "105Pd", "quadrupole_coupling_size_MHz": 30.1, "highest_NQR_line_MHz": 9.03}, "Ga": {"Vzz_1e21_V_per_m2": -6.1, "asymmetry": 0.33, "isotope": "69Ga", "quadrupole_coupling_size_MHz": 25.2, "highest_NQR_line_MHz": 12.8}, "Al": {"Vzz_1e21_V_per_m2": -2.11, "asymmetry": 0.0, "Vzz_axis": "along c (towards a neighbouring Pd)", "isotope": "27Al", "quadrupole_coupling_size_MHz": 7.49, "highest_NQR_line_MHz": 2.25}}}, "structure": {"cell": {"a": 6.59, "c": 8.19}, "sites": [["Ni", "9b", 0.0249, 0.764, 0], ["Pd", "3a", 0, 0, 0.5225], ["Ga", "9b", 0.101, 0.401, 0.4394], ["Al", "3a", 0, 0, 0.2196]], "relaxed_in": "r²SCAN", "starting_structure": "a calculated one, made by putting other elements into a structure from the Materials Project or the Crystallography Open Database and relaxing it with the learned potential PET-OMat"}, "ground_state": {"method": "r²SCAN", "program": "our DFT code", "energy_above_hull_meV_per_atom": 41, "magnetic_order": "none"}, "notes_on_the_results": {"notes": ["By Löwdin's projections, Al's p orbital along the axis of Vzz holds 0.85 electrons, and the two across it 0.72 each on average. These counts move charge from anions to cations, so they compare only between sites with like neighbours, and to about 0.03 electron. In our tests an imbalance of under 0.2 electron followed the gradient poorly.", "At Ni, Pd and Ga, a coarser mesh of k-points may change the gradient by up to a quarter, or by 0.04 × 10²¹ V/m² where it is small.", "Where the asymmetry is near 1, Vzz's sign and axis say little."]}, "run_times": {"this_property": ["Our DFT code, r²SCAN single point with electric field gradients, 2 runs (8 atoms): 25 s (2,000 k-points) and 45 s (4,000 k-points) on 16 vCPUs (AMD EPYC).", "Our DFT code, r²SCAN single point (8 atoms, 864 k-points): 49 s on 4 vCPUs (AMD EPYC).", "Together these used 22 vCPU-minutes."]}}